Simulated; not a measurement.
{"formula": "RbRhTeO6", "space_group": "P312", "property": "altermagnetism and spin splitting", "method": {"name": "r²SCAN", "program": "dft", "known_error": "Its classing of a given order agreed with a second analysis for all 137 antiferromagnets in our tests, so it is as sure as the calculated order and structure."}, "notes": ["These values belong to the calculated collinear order, which may well not be the real one, and another order would have others.", "The values leave out spin–orbit coupling.", "The remaining notes are on the crystal's structure and ground state.", "The magnetic orders were compared without spin–orbit coupling, which is strong on Rh, and can change which is lowest.", "r²SCAN can choose the wrong magnetic order, or give one to a crystal that really has none."], "caution": "The crystal's structure or ground state is in some doubt; see the notes after the results.", "values": {"is_altermagnet": false, "largest_spin_moment_within_a_sphere_μB": 0.87}, "structure": {"cell": {"a": 5.2, "c": 6.361}, "sites": [["Rb", "1a", 0, 0, 0], ["Rh", "1d", "1/3", "2/3", 0.5], ["Te", "1f", "2/3", "1/3", 0.5], ["O", "6l", 0.3897, 0.0018, 0.6734]], "relaxed_in": "r²SCAN", "starting_structure": "a calculated one from the Alexandria database"}, "ground_state": {"method": "r²SCAN", "program": "dft", "energy_above_hull_meV_per_atom": 50, "magnetic_order": "antiferromagnetic"}, "notes_on_the_results": {"notes": ["In the calculated order, spins are opposed in 2/3 of the Rh–Rh pairs at 5.20 Å and in none at 6.36 Å. The real crystal's pattern can be another.", "It isn't an altermagnet, since a translation takes one spin's atoms to the other's, which makes the two spins' bands the same at every k-point. None of the orders that were searched is one.", "The remaining notes are on the crystal's structure and ground state.", "Without a U, the gap in r²SCAN of a compound with moments on an open d shell can be several times too narrow."]}}